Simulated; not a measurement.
{"formula": "Ga2AlN3", "space_group": "Imm2", "property": "self-trapping of a carrier as a small polaron", "of": {"carrier": "electron"}, "method": {"name": "r²SCAN supercell at one k-point, searched from several distortions in PBEsol, with the carrier's self-interaction avoided by taking its energy from an orbital of the distorted, neutral cell and its forces from a run with a twentieth of it", "program": "VASP 6.6.1, with our DFT code for the permittivities", "known_error": "In 34 cases in oxides and halides, of which only three were free holes, it agreed with measurement on whether a carrier traps itself."}, "notes": ["A starting distortion around a single atom was calculated for Ga, and for no other element.", "The remaining notes are on the crystal's structure and ground state.", "The gap in r²SCAN is typically 20 to 30% too narrow, by our tests."], "values": {"trapping_energy_eV": 0.0}, "structure": {"cell": {"a": 3.151, "b": 9.453, "c": 4.451}, "sites": [["Ga", "4d", 0, 0.3341, 0], ["Al", "2a", 0, 0, 0.0011], ["N", "2b", 0, 0.5, 0.7377], ["N", "4d", 0, 0.1627, 0.7565]], "relaxed_in": "r²SCAN", "starting_structure": "a calculated one from the Alexandria database"}, "ground_state": {"method": "r²SCAN", "program": "our DFT code", "energy_above_hull_meV_per_atom": 13, "magnetic_order": "none"}, "notes_on_the_results": {"notes": ["The supercell has 72 atoms, and its images lie 9.5 Å apart. In that cell, at one mean-value k-point, away from Γ, VASP relaxed two starting distortions with PBEsol, in which none bound the electron, and then the likeliest of them with r²SCAN. In r²SCAN, at that k-point, the undistorted cell's lowest empty orbital is 70% on N and 27% on Ga, counting only what lies within spheres about the atoms, which would miss much of it if it is s-like.", "No self-trapped electron was found. From the likeliest starting structure it spread too far to count as localised in both functionals, even when the forces that it exerts on the atoms were artificially increased. So the trapping energy is given as 0. A large polaron, wider than the cell, isn't ruled out."]}, "run_times": {"this_property": ["Our DFT code, r²SCAN single point (6 atoms, 135 k-points): 6 s on 4 vCPUs (Intel Xeon Platinum 8488C).", "Our DFT code, r²SCAN DFPT Γ-point phonons, permittivity and Born charges with their ground state (6 atoms, 240 k-points, further k-points of its own for the field's response): 40 s on 4 vCPUs (Intel Xeon 6975P-C).", "pydefect, finite-size charge corrections: 2 s on 4 vCPUs (AMD EPYC)."]}}